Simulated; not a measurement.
{"material": "amorphous SiO₂/largely crystalline HfO₂ with an oxide layer of 50% Ra and 50% Th", "family": "dipole layers between amorphous silica and largely crystalline hafnia", "design": {"dopant": "Ra", "codopant": "Th", "share": 50}, "added_cations_1e14_per_cm2": {"Ra": 3.63, "Th": 3.63}, "method": "Learned potentials made this structure. NEP89 quenched the two films, and PET-MAD relaxed them, and then, with every mass set to 25 u, melted the middle of the stack at 5000 K, held it at 3200 K for 4.5 ps, cooled it to 1400 K in 9 ps and then to 100 K, and relaxed it. r²SCAN at 500 eV (PAW, Γ point, dipole correction) then relaxed it for up to 12 steps, towards 0.12 eV/Å. Atoms tagged 0 stayed where the potentials put them, and those tagged 2 moved as one body. The undoped stacks' and crystalline oxides' values were calculated beforehand in the DFT code, with the same PAW files. A threshold shift is the vacuum step of a blank, which is the same stack with a layer of HfO₂, less this stack's.", "check_against_measurements": "This method missed its check: for six elements, differences between mean shifts were 0.32 V off, where 0.25 was allowed and predicting no change gives 0.44. That supports a large change's direction, and not its size. The other quantities are unchecked. No measured shift was compared for Ra. No measured shift was compared for Th.", "limits": "There is no silicon channel, gate metal or fixed charge, and the layer was put at the interface by hand. The potentials have no explicit long-range electrostatics. PET-MAD's energies favour large dipoles more than r²SCAN's do, so it probably exaggerates differences between layers. The slab's free faces can set its gap. The melt's height is fixed by an assumed volume for each oxide, which the added thickness mostly repeats.", "note": "This is one small glass. Its step scatters from glass to glass by 0.6 to 1.2 V, depending on the layer, so only the mean of many is a prediction. A state's shares are as the DFT code divides it among the atoms, and another division would give other shares.", "zero_of_the_shifts": "The blank only adds HfO₂ to HfO₂, which should shift nothing, yet its vacuum step lies 0.26 ± 0.05 V from that of the stack with no layer, for an unknown cause. So the zero of these shifts is unsure by about that much, and those from the blank were mostly more negative than the measured ones.", "threshold_shift_of_all_cells_V": {"mean": -0.759, "standard_error": 0.076, "cells": 128, "mean_from_the_stack_with_no_layer": -0.494}, "r2SCAN": {"vacuum_step_hafnia_less_silica_eV": 0.113, "slab_gap_eV": 3.966, "highest_filled_state_shares": {"O": 0.95, "Si": 0.0, "Hf": 0.05, "Ra": 0.01, "Th": 0.0}, "lowest_empty_state_shares": {"O": 0.67, "Si": 0.16, "Hf": 0.01, "Ra": 0.04, "Th": 0.12}, "threshold_shift_V": -1.479, "largest_force_left_eV_per_angstrom": 0.103, "dopants": {"Ra": {"effective_coordination_number": 5.52, "oxygen_bond_angstrom": 2.789, "share_of_its_oxygens_on_Si": 0.39, "share_of_its_oxygens_on_Hf": 0.67}, "Th": {"effective_coordination_number": 6.08, "oxygen_bond_angstrom": 2.347, "share_of_its_oxygens_on_Si": 0.68, "share_of_its_oxygens_on_Hf": 0.36}}, "Si_O_Si_bridges": 40, "oxygens_on_one_Si": 16, "O_O_bonds": 0}, "structure_from_the_learned_potentials": {"cell_angstrom": [10.5, 10.5, 30.0], "elements": "O O O O O Si Si O Si Si Si Si O O O O O O Si O O O Si O Si Si O Si Si O O O O O O Si O O O O Si O O O O Si Si Si O O O Si Si Si O O O O O O O Si O O O Si O O Si Si O O Hf O O O Hf Hf O O O O Hf O O Hf O O Hf O Hf O O O Hf O O O O O Hf Hf O O O O O O O Hf O O O O O O O Hf Hf Hf Hf O O O O O Hf O O Hf Hf O O Hf Hf O O Hf Hf O Hf Hf O O Ra O O O Th Ra O O O O O Ra O O Th Th O Ra O Th", "tags": "00011101110100101100001110110011101000110001010010101100001001111000111112211211212111211122221112222112222221121112112221112222221211211211122111111111111111111111", "positions_angstrom": [[0.65, 7.372, 8.674], [7.923, 1.244, 8.903], [8.606, 9.774, 5.89], [3.104, 3.284, 13.29], [0.668, 9.19, 10.467], [7.66, 6.98, 10.037], [7.054, 9.508, 6.332], [6.568, 7.959, 10.689], [8.325, 2.77, 9.198], [5.445, 7.628, 11.838], [3.577, 5.791, 7.265], [3.374, 7.119, 15.501], [9.646, 9.429, 8.197], [1.666, 3.479, 5.338], [9.093, 7.706, 10.231], [0.365, 2.667, 7.436], [1.034, 3.556, 11.679], [1.71, 6.37, 18.921], [6.63, 6.561, 7.068], [2.725, 1.775, 6.959], [2.504, 6.864, 6.666], [7.392, 6.573, 8.512], [2.656, 3.408, 11.774], [3.03, 10.338, 10.866], [6.473, 4.454, 10.86], [6.426, 0.661, 8.64], [5.478, 0.641, 9.976], [10.368, 2.466, 11.474], [10.016, 9.482, 6.629], [9.395, 3.806, 5.565], [9.693, 2.813, 10.033], [7.676, 5.549, 10.802], [5.743, 0.585, 15.927], [0.58, 0.2, 6.446], [5.221, 8.782, 12.883], [1.262, 1.297, 7.449], [8.175, 3.65, 7.878], [7.003, 2.709, 5.639], [7.143, 3.105, 10.263], [5.251, 4.932, 9.899], [0.353, 3.848, 6.289], [1.536, 0.612, 8.878], [5.041, 6.431, 7.356], [3.367, 2.363, 10.743], [3.737, 4.37, 6.519], [6.068, 2.164, 15.922], [5.783, 1.675, 5.948], [3.136, 2.977, 5.954], [0.649, 4.464, 14.699], [4.432, 2.27, 5.221], [4.327, 5.941, 16.213], [7.929, 3.869, 6.291], [3.81, 5.662, 10.113], [1.5, 0.084, 10.398], [6.676, 9.743, 7.905], [6.801, 7.912, 6.163], [5.627, 1.62, 7.582], [6.175, 0.134, 5.506], [4.175, 7.074, 10.889], [0.434, 5.36, 6.906], [0.163, 8.031, 6.213], [10.224, 8.467, 9.374], [0.65, 1.051, 11.373], [5.975, 3.849, 12.26], [4.069, 8.576, 15.635], [0.928, 6.899, 7.119], [2.892, 5.455, 8.696], [7.207, 5.324, 6.181], [4.21, 0.959, 11.011], [7.518, 6.236, 13.818], [3.003, 4.93, 11.296], [3.362, 6.463, 13.968], [6.542, 2.556, 19.457], [1.399, 0.105, 22.766], [10.143, 8.21, 24.776], [6.553, 6.552, 21.045], [3.239, 7.78, 19.488], [3.146, 1.521, 23.25], [1.837, 7.09, 16.018], [1.478, 0.967, 19.086], [6.647, 0.151, 24.721], [10.322, 4.094, 20.715], [10.144, 6.77, 23.253], [3.143, 9.155, 20.972], [6.786, 7.829, 17.198], [8.435, 5.219, 20.62], [4.894, 7.884, 22.963], [8.812, 4.493, 16.46], [9.182, 2.743, 17.668], [10.326, 1.284, 21.155], [4.895, 9.358, 24.351], [8.406, 5.356, 22.767], [3.145, 0.152, 24.722], [8.392, 7.882, 22.965], [1.216, 2.591, 20.229], [6.954, 9.409, 20.365], [6.639, 3.99, 20.99], [6.641, 8.21, 24.779], [4.895, 2.636, 22.959], [6.647, 5.4, 24.722], [4.895, 4.107, 24.35], [1.279, 5.543, 20.699], [8.332, 1.362, 19.033], [10.148, 5.401, 24.726], [3.145, 5.402, 24.724], [3.146, 8.212, 24.777], [8.406, 0.104, 22.767], [1.398, 5.354, 22.767], [10.147, 0.15, 24.724], [6.498, 7.882, 19.218], [2.632, 4.01, 20.315], [8.396, 2.633, 22.964], [3.204, 6.475, 21.121], [3.012, 1.246, 21.125], [9.995, 9.382, 20.147], [1.395, 7.883, 22.966], [6.922, 2.665, 17.214], [1.373, 10.142, 20.552], [3.144, 6.772, 23.252], [6.643, 6.771, 23.253], [1.396, 9.357, 24.352], [5.299, 4.109, 18.85], [9.314, 2.502, 12.695], [8.103, 4.008, 18.962], [4.9, 0.108, 22.766], [10.147, 2.96, 24.774], [8.396, 9.356, 24.352], [6.644, 2.962, 24.775], [1.398, 2.633, 22.962], [1.398, 4.106, 24.351], [8.539, 0.136, 20.627], [3.148, 2.961, 24.776], [4.91, 6.557, 19.06], [4.985, 5.157, 20.617], [6.644, 1.523, 23.251], [10.05, 6.578, 21.109], [9.762, 2.091, 15.894], [8.399, 4.106, 24.351], [4.787, 0.07, 20.609], [4.753, 9.125, 19.014], [9.435, 3.656, 14.689], [10.147, 1.52, 23.25], [4.896, 5.357, 22.765], [6.898, 2.663, 14.577], [3.254, 0.276, 17.185], [8.026, 7.678, 14.265], [7.492, 10.422, 13.764], [4.968, 1.319, 19.079], [6.271, 9.044, 14.972], [2.195, 4.412, 16.953], [8.086, 6.514, 18.999], [6.158, 6.4, 12.767], [6.678, 5.525, 15.032], [0.459, 3.179, 18.399], [1.859, 9.0, 18.743], [0.8, 6.422, 13.089], [4.7, 3.075, 15.878], [6.593, 1.291, 21.126], [4.73, 4.596, 14.098], [7.052, 1.561, 12.601], [8.717, 5.251, 13.42], [10.277, 7.793, 17.741], [4.91, 1.08, 12.434], [6.682, 5.289, 17.324]]}, "structure_after_r2SCAN": {"cell_angstrom": [10.5, 10.5, 30.0], "elements": "O O O O O Si Si O Si Si Si Si O O O O O O Si O O O Si O Si Si O Si Si O O O O O O Si O O O O Si O O O O Si Si Si O O O Si Si Si O O O O O O O Si O O O Si O O Si Si O O Hf O O O Hf Hf O O O O Hf O O Hf O O Hf O Hf O O O Hf O O O O O Hf Hf O O O O O O O Hf O O O O O O O Hf Hf Hf Hf O O O O O Hf O O Hf Hf O O Hf Hf O O Hf Hf O Hf Hf O O Ra O O O Th Ra O O O O O Ra O O Th Th O Ra O Th", "tags": "00011101110100101100001110110011101000110001010010101100001001111000111112211211212111211122221112222112222221121112112221112222221211211211122111111111111111111111", "positions_angstrom": [[0.65, 7.372, 8.674], [7.923, 1.244, 8.903], [8.606, 9.774, 5.89], [2.966, 3.141, 13.191], [0.615, 9.223, 10.472], [7.622, 6.99, 10.046], [7.054, 9.508, 6.332], [6.525, 7.994, 10.651], [8.267, 2.784, 9.217], [5.321, 7.688, 11.74], [3.577, 5.791, 7.265], [3.007, 7.226, 15.356], [9.646, 9.429, 8.197], [1.666, 3.479, 5.338], [9.063, 7.709, 10.222], [0.365, 2.667, 7.436], [0.988, 3.637, 11.536], [1.131, 6.592, 18.868], [6.63, 6.561, 7.068], [2.725, 1.775, 6.959], [2.504, 6.864, 6.666], [7.392, 6.573, 8.512], [2.592, 3.396, 11.678], [2.975, 10.341, 10.873], [6.408, 4.488, 10.866], [6.426, 0.661, 8.64], [5.435, 0.622, 9.936], [10.319, 2.532, 11.481], [10.016, 9.482, 6.629], [9.395, 3.806, 5.565], [9.627, 2.837, 10.037], [7.644, 5.557, 10.804], [5.291, 0.724, 15.897], [0.58, 0.2, 6.446], [5.058, 8.825, 12.784], [1.262, 1.297, 7.449], [8.175, 3.65, 7.878], [7.003, 2.709, 5.639], [7.057, 3.134, 10.229], [5.247, 4.993, 9.848], [0.353, 3.848, 6.289], [1.536, 0.612, 8.878], [5.041, 6.431, 7.356], [3.318, 2.358, 10.632], [3.737, 4.37, 6.519], [5.611, 2.302, 15.876], [5.783, 1.675, 5.948], [3.136, 2.977, 5.954], [0.395, 4.476, 14.781], [4.432, 2.27, 5.221], [3.937, 6.067, 16.102], [7.929, 3.869, 6.291], [3.794, 5.685, 10.098], [1.451, 0.113, 10.412], [6.676, 9.743, 7.905], [6.801, 7.912, 6.163], [5.627, 1.62, 7.582], [6.175, 0.134, 5.506], [4.092, 7.156, 10.738], [0.434, 5.36, 6.906], [0.163, 8.031, 6.213], [10.209, 8.461, 9.381], [0.598, 1.1, 11.369], [5.855, 3.875, 12.232], [3.704, 8.686, 15.487], [0.928, 6.899, 7.119], [2.892, 5.455, 8.696], [7.207, 5.324, 6.181], [4.161, 0.962, 10.97], [7.202, 6.3, 13.785], [3.09, 4.916, 11.324], [3.052, 6.574, 13.821], [5.963, 2.749, 19.394], [0.778, 0.306, 22.695], [9.523, 8.411, 24.705], [5.924, 6.774, 20.984], [2.634, 8.015, 19.424], [2.526, 1.722, 23.179], [1.457, 7.248, 15.817], [0.984, 1.211, 19.008], [6.027, 0.352, 24.65], [9.733, 4.3, 20.675], [9.524, 6.971, 23.182], [2.525, 9.391, 20.902], [6.311, 8.05, 17.129], [7.85, 5.4, 20.565], [4.274, 8.085, 22.892], [8.374, 4.634, 16.428], [8.674, 2.913, 17.654], [9.735, 1.479, 21.071], [4.275, 9.558, 24.28], [7.786, 5.557, 22.696], [2.525, 0.353, 24.652], [7.772, 8.083, 22.894], [0.658, 2.801, 20.192], [6.368, 9.6, 20.294], [6.021, 4.196, 20.932], [6.021, 8.411, 24.708], [4.275, 2.837, 22.888], [6.026, 5.602, 24.651], [4.275, 4.308, 24.279], [0.678, 5.772, 20.628], [7.751, 1.543, 18.987], [9.528, 5.602, 24.655], [2.525, 5.603, 24.653], [2.526, 8.413, 24.706], [7.786, 0.305, 22.696], [0.777, 5.555, 22.696], [9.527, 0.351, 24.653], [5.896, 8.087, 19.151], [2.061, 4.248, 20.216], [7.775, 2.834, 22.893], [2.588, 6.708, 21.063], [2.415, 1.491, 21.074], [9.381, 9.587, 20.016], [0.774, 8.084, 22.895], [6.408, 2.844, 17.185], [0.758, 10.351, 20.407], [2.524, 6.973, 23.181], [6.023, 6.972, 23.182], [0.775, 9.558, 24.281], [4.753, 4.344, 18.752], [9.268, 2.587, 12.702], [7.549, 4.173, 18.933], [4.28, 0.31, 22.695], [9.527, 3.161, 24.703], [7.776, 9.557, 24.281], [6.023, 3.162, 24.704], [0.778, 2.834, 22.892], [0.778, 4.307, 24.28], [7.947, 0.314, 20.564], [2.527, 3.162, 24.705], [4.301, 6.781, 18.987], [4.379, 5.373, 20.539], [6.024, 1.724, 23.18], [9.442, 6.784, 21.026], [9.212, 2.153, 15.91], [7.778, 4.307, 24.28], [4.165, 0.307, 20.529], [4.166, 9.347, 18.959], [9.166, 3.758, 14.729], [9.526, 1.721, 23.179], [4.276, 5.558, 22.694], [6.496, 2.783, 14.569], [2.752, 0.41, 17.017], [7.689, 7.753, 14.204], [7.297, 10.552, 13.91], [4.361, 1.556, 19.01], [5.912, 9.164, 14.973], [1.985, 4.571, 17.189], [7.456, 6.67, 18.951], [5.947, 6.404, 12.615], [6.269, 5.661, 14.957], [-0.083, 3.407, 18.376], [1.263, 9.218, 18.655], [0.416, 6.613, 13.293], [4.262, 3.23, 15.796], [5.978, 1.491, 21.058], [4.369, 4.695, 13.989], [6.943, 1.664, 12.687], [8.404, 5.287, 13.469], [9.695, 7.95, 17.689], [4.844, 1.084, 12.388], [6.228, 5.451, 17.265]]}, "run_times": ["melt and quench of 2 cells with the learned potential PET-MAD, 64 runs (164 atoms): 2,146 to 8,077 s each on 4 vCPUs (AMD EPYC, Intel Xeon).", "r²SCAN relaxation, 128 runs (164 atoms): 296 to 2,464 s each on 16 vCPUs (AMD EPYC, Intel Xeon).", "HSE06 single point, 4 runs (164 atoms): 992 to 1,272 s each on 16 vCPUs (Intel Xeon)."]}